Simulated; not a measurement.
{"formula": "ZrCu", "space_group": "Pnma", "property": "electric field gradients and quadrupole couplings", "method": {"name": "r²SCAN", "program": "dft", "known_error": "In our tests on 74 crystals, 83 quadrupole couplings of various elements lay typically 10% from the measured ones, and within 25% four times in five, though small ones can be far off."}, "notes": ["The gradients are for atoms at rest. Vzz is the tensor's principal value of largest size. A coupling is the size of eQVzz/h, for the isotope's tabulated quadrupole moment Q (Stone, IAEA, INDC(NDS)-0833, 2021)."], "caution": "Some of these results are doubtful; see the notes after them.", "values": {"sites": {"Zr": {"Vzz_1e21_V_per_m2": -5.3, "asymmetry": 0.49, "isotope": "91Zr", "quadrupole_coupling_size_MHz": 22.6, "highest_NQR_line_MHz": 6.49}, "Cu": {"Vzz_1e21_V_per_m2": 3.77, "asymmetry": 0.24, "Vzz_axis": "at 82° to its shortest bond (to Cu)", "isotope": "63Cu", "quadrupole_coupling_size_MHz": 20.0, "highest_NQR_line_MHz": 10.1}}}, "structure": {"cell": {"a": 6.019, "b": 4.161, "c": 5.555}, "sites": [["Zr", "4c", 0.1614, 0.25, 0.1377], ["Cu", "4c", 0.0491, 0.25, 0.6265]], "relaxed_in": "r²SCAN", "starting_structure": "a calculated one from the Alexandria database"}, "ground_state": {"method": "r²SCAN", "program": "dft", "energy_above_hull_meV_per_atom": 15, "magnetic_order": "none"}, "notes_on_the_results": {"notes": ["By Löwdin's projections, Cu's d orbitals hold 9.63 electrons, and dxy + dx²−y² − (dxz + dyz)/2 − dz² is −0.04, with z along the axis of Vzz. These counts move charge from anions to cations, so they compare only between sites with like neighbours, and to about 0.03 electron. A positive imbalance makes Vzz more positive, but uneven p orbitals, which aren't counted, often outweigh it.", "At Zr, a coarser mesh of k-points may change the gradient by up to a quarter, or by 0.04 × 10²¹ V/m² where it is small."]}, "run_times": {"this_property": ["r²SCAN single point with electric field gradients, 2 runs (8 atoms): 20 s (1,386 k-points) and 40 s (2,860 k-points) on 16 vCPUs (Intel Xeon).", "r²SCAN single point (8 atoms, 630 k-points): 57 s on 4 vCPUs (Intel Xeon).", "Together these used 20 vCPU-minutes."]}}